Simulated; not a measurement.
{"series": "ZrO2 with 1 N on anion sites and 1 X on anion sites, in a cell of 32 formula units, stress-free", "what_changes": "the element X", "about": "These values are gathered from the members' own records, and the series may have further members that aren't given here. A pair of members is compared in the methods that have both. The methods disagree on it if two put it in opposite orders, each by more than any stated margin, and it's otherwise too close to tell if one is within that margin. Signs are counted likewise. A percentage is null where the mean size is within the margin. Agreement between methods doesn't show that they're right.", "quantities": [{"quantity": "the monoclinic (P2₁/c) phase's energy over the polar phase's, in meV per formula unit", "methods_and_checks": ["DFT, from structures that the learned potential PET-MAD proposed. Each semilocal functional has its own relaxations, and any other method is a single point on those of r²SCAN+rVV10. The nearest checks against measurements follow, for r²SCAN+rVV10. The tetragonal phase's energy over the monoclinic's at 0 K, against the heats of that change in hot HfO2 and ZrO2: 28% too high on 2 values (mark 30%); the change is 98% off. This missed our marks. Whether the dopants with which one lab found a high remanent polarisation (Y, La, Sr, Ba, Nd, Sm and Er) favour polar over monoclinic HfO2, at 6.25%, more than those with a low one (Al, Ga, In, Mg, Co and Ni): 42 of 42 pairs go the right way. This met our marks. The order within either group wasn't tested. Which way HfO2's phases move with more Y, Sr, Ba, Mg or Ce, against experiment: 5 of 6 go the right way. This met our marks. The wrong one is Mg's."], "members": [{"member": "F", "r²SCAN+rVV10": -36.1, "r²SCAN": -52.4, "PBEsol": -54.6, "LDA": -41.5, "HSE06": -65.5}, {"member": "Cl", "r²SCAN+rVV10": -38.9, "r²SCAN": -52.9, "PBEsol": -55.2, "LDA": -43.6, "HSE06": -63.4}, {"member": "H", "r²SCAN+rVV10": -41.3, "r²SCAN": -57.5, "PBEsol": -59.1, "LDA": -46.3, "HSE06": -70.2}], "agreement": {"margin": 2.0, "all methods": {"on_each_member's_sign": {"agree": 3, "disagree": 0}, "on_each_pair's_order": {"agree": 2, "disagree": 1}}, "r²SCAN against r²SCAN+rVV10": {"on_each_member's_sign": {"agree": 3, "disagree": 0}, "on_each_pair's_order": {"agree": 2, "disagree": 0, "too_close_to_tell": 1}, "mean_difference": -15.5, "mean_absolute_difference_as_percent_of_the_mean_size": 40.0, "mean_absolute_difference_in_changes_between_members_as_percent_of_their_mean_size": 44.2}, "PBEsol against r²SCAN+rVV10": {"on_each_member's_sign": {"agree": 3, "disagree": 0}, "on_each_pair's_order": {"agree": 2, "disagree": 0, "too_close_to_tell": 1}, "mean_difference": -17.5, "mean_absolute_difference_as_percent_of_the_mean_size": 45.2, "mean_absolute_difference_in_changes_between_members_as_percent_of_their_mean_size": 42.3}, "LDA against r²SCAN+rVV10": {"on_each_member's_sign": {"agree": 3, "disagree": 0}, "on_each_pair's_order": {"agree": 3, "disagree": 0}, "mean_difference": -5.03, "mean_absolute_difference_as_percent_of_the_mean_size": 13.0, "mean_absolute_difference_in_changes_between_members_as_percent_of_their_mean_size": 13.5}, "HSE06 against r²SCAN+rVV10": {"on_each_member's_sign": {"agree": 3, "disagree": 0}, "on_each_pair's_order": {"agree": 2, "disagree": 1}, "mean_difference": -27.6, "mean_absolute_difference_as_percent_of_the_mean_size": 71.2, "mean_absolute_difference_in_changes_between_members_as_percent_of_their_mean_size": 94.2}}}, {"quantity": "the tetragonal (P4₂/nmc) phase's energy over the polar phase's, in meV per formula unit", "methods_and_checks": ["DFT, from structures that the learned potential PET-MAD proposed. Each semilocal functional has its own relaxations, and any other method is a single point on those of r²SCAN+rVV10. The nearest checks against measurements follow, for r²SCAN+rVV10. The tetragonal phase's energy over the monoclinic's at 0 K, against the heats of that change in hot HfO2 and ZrO2: 28% too high on 2 values (mark 30%); the change is 98% off. This missed our marks. Whether the dopants with which one lab found a high remanent polarisation (Y, La, Sr, Ba, Nd, Sm and Er) favour polar over monoclinic HfO2, at 6.25%, more than those with a low one (Al, Ga, In, Mg, Co and Ni): 42 of 42 pairs go the right way. This met our marks. The order within either group wasn't tested. Which way HfO2's phases move with more Y, Sr, Ba, Mg or Ce, against experiment: 5 of 6 go the right way. This met our marks. The wrong one is Mg's."], "members": [{"member": "F", "r²SCAN+rVV10": 31.2, "r²SCAN": 34.9, "PBEsol": 30.6, "LDA": 14.6, "HSE06": 36.6}, {"member": "Cl", "note": "Its own record lists a doubt. Of the Hf and Zr that could have eight bonds in the tetragonal cell, fewer keep them in PBEsol (41%) than in r²SCAN+rVV10 (75%). So that cell has distorted there, and part of the difference between the functionals is one of structure.", "r²SCAN+rVV10": 40.0, "r²SCAN": 38.8, "LDA": 30.5, "HSE06": 38.6}, {"member": "H", "r²SCAN+rVV10": 25.1, "r²SCAN": 29.3, "PBEsol": 24.4, "LDA": 8.0, "HSE06": 30.6}]}, {"quantity": "the polar phase's gap, in eV", "methods_and_checks": ["DFT, from structures that the learned potential PET-MAD proposed. Each semilocal functional has its own relaxations, and any other method is a single point on those of r²SCAN+rVV10. The gap counts a defect's level. The nearest checks against measurements follow. The HSE06 gap, against a film of Hf0.5Zr0.5O2: 6% too high on 1 value (mark 10%). This met our marks."], "members": [{"member": "F", "r²SCAN+rVV10": 4.15, "r²SCAN": 4.17, "PBEsol": 3.68, "LDA": 3.67, "HSE06": 5.17}, {"member": "Cl", "r²SCAN+rVV10": 4.11, "r²SCAN": 4.13, "PBEsol": 3.63, "LDA": 3.61, "HSE06": 5.12}, {"member": "H", "r²SCAN+rVV10": 3.99, "r²SCAN": 4.0, "PBEsol": 3.5, "LDA": 3.48, "HSE06": 4.96}], "agreement": {"margin": 0.03, "all methods": {"on_each_member's_sign": {"agree": 3, "disagree": 0}, "on_each_pair's_order": {"agree": 3, "disagree": 0}}, "r²SCAN against r²SCAN+rVV10": {"on_each_member's_sign": {"agree": 3, "disagree": 0}, "on_each_pair's_order": {"agree": 3, "disagree": 0}, "mean_difference": 0.0167, "mean_absolute_difference_as_percent_of_the_mean_size": 0.4, "mean_absolute_difference_in_changes_between_members_as_percent_of_their_mean_size": 6.2}, "PBEsol against r²SCAN+rVV10": {"on_each_member's_sign": {"agree": 3, "disagree": 0}, "on_each_pair's_order": {"agree": 3, "disagree": 0}, "mean_difference": -0.48, "mean_absolute_difference_as_percent_of_the_mean_size": 11.8, "mean_absolute_difference_in_changes_between_members_as_percent_of_their_mean_size": 12.5}, "LDA against r²SCAN+rVV10": {"on_each_member's_sign": {"agree": 3, "disagree": 0}, "on_each_pair's_order": {"agree": 3, "disagree": 0}, "mean_difference": -0.497, "mean_absolute_difference_as_percent_of_the_mean_size": 12.2, "mean_absolute_difference_in_changes_between_members_as_percent_of_their_mean_size": 18.7}, "HSE06 against r²SCAN+rVV10": {"on_each_member's_sign": {"agree": 3, "disagree": 0}, "on_each_pair's_order": {"agree": 3, "disagree": 0}, "mean_difference": 1.0, "mean_absolute_difference_as_percent_of_the_mean_size": 24.5, "mean_absolute_difference_in_changes_between_members_as_percent_of_their_mean_size": 31.2}}}, {"quantity": "the barrier to uniform reversal by the tetragonal structure, in meV per formula unit", "methods_and_checks": ["DFT, from structures that the learned potential PET-MAD proposed. Each semilocal functional has its own relaxations, and any other method is a single point on those of r²SCAN+rVV10. A barrier is its top over the starting state, so it leaves out the larger climb from any lower structure on the way. Barriers have no measured values. The nearest checks against measurements follow, for r²SCAN+rVV10. The steepest slope of a uniform reversal's energy against its polarisation, on the route where it's least, against the coercive fields along c of (111) HfO2 films with Ce, Y or Zr: 7.7 times as large on 5 values (mark 50%). This missed our marks. Films switch by nuclei and moving walls."], "members": [{"member": "F", "r²SCAN+rVV10": 42.8, "r²SCAN": 42.4, "PBEsol": 42.1, "LDA": 38.3, "HSE06": 42.7}, {"member": "Cl", "r²SCAN+rVV10": 48.4, "r²SCAN": 48.8, "PBEsol": 46.4, "LDA": 43.4, "HSE06": 49.9}, {"member": "H", "r²SCAN+rVV10": 38.9, "r²SCAN": 38.2, "PBEsol": 38.4, "LDA": 35.1, "HSE06": 38.7}], "agreement": {"margin": 2.0, "all methods": {"on_each_member's_sign": {"agree": 3, "disagree": 0}, "on_each_pair's_order": {"agree": 3, "disagree": 0}}, "r²SCAN against r²SCAN+rVV10": {"on_each_member's_sign": {"agree": 3, "disagree": 0}, "on_each_pair's_order": {"agree": 3, "disagree": 0}, "mean_difference": -0.233, "mean_absolute_difference_as_percent_of_the_mean_size": 1.2, "mean_absolute_difference_in_changes_between_members_as_percent_of_their_mean_size": 11.6}, "PBEsol against r²SCAN+rVV10": {"on_each_member's_sign": {"agree": 3, "disagree": 0}, "on_each_pair's_order": {"agree": 3, "disagree": 0}, "mean_difference": -1.07, "mean_absolute_difference_as_percent_of_the_mean_size": 2.5, "mean_absolute_difference_in_changes_between_members_as_percent_of_their_mean_size": 15.8}, "LDA against r²SCAN+rVV10": {"on_each_member's_sign": {"agree": 3, "disagree": 0}, "on_each_pair's_order": {"agree": 3, "disagree": 0}, "mean_difference": -4.43, "mean_absolute_difference_as_percent_of_the_mean_size": 10.2, "mean_absolute_difference_in_changes_between_members_as_percent_of_their_mean_size": 12.6}, "HSE06 against r²SCAN+rVV10": {"on_each_member's_sign": {"agree": 3, "disagree": 0}, "on_each_pair's_order": {"agree": 3, "disagree": 0}, "mean_difference": 0.4, "mean_absolute_difference_as_percent_of_the_mean_size": 1.4, "mean_absolute_difference_in_changes_between_members_as_percent_of_their_mean_size": 17.9}}}, {"quantity": "the barrier to uniform reversal across the cation planes, in meV per formula unit", "methods_and_checks": ["DFT, from structures that the learned potential PET-MAD proposed. Each semilocal functional has its own relaxations, and any other method is a single point on those of r²SCAN+rVV10. A barrier is its top over the starting state, so it leaves out the larger climb from any lower structure on the way. Barriers have no measured values. The nearest checks against measurements follow, for r²SCAN+rVV10. The steepest slope of a uniform reversal's energy against its polarisation, on the route where it's least, against the coercive fields along c of (111) HfO2 films with Ce, Y or Zr: 7.7 times as large on 5 values (mark 50%). This missed our marks. Films switch by nuclei and moving walls."], "members": [{"member": "F", "r²SCAN+rVV10": 129.9, "r²SCAN": 141.6, "PBEsol": 134.0, "LDA": 131.7, "HSE06": 161.6}, {"member": "Cl", "r²SCAN+rVV10": 117.8, "r²SCAN": 128.9, "PBEsol": 122.5, "LDA": 120.4, "HSE06": 147.9}, {"member": "H", "r²SCAN+rVV10": 128.3, "r²SCAN": 140.3, "PBEsol": 131.6, "LDA": 128.5, "HSE06": 160.2}], "agreement": {"margin": 2.0, "all methods": {"on_each_member's_sign": {"agree": 3, "disagree": 0}, "on_each_pair's_order": {"agree": 2, "disagree": 0, "too_close_to_tell": 1}}, "r²SCAN against r²SCAN+rVV10": {"on_each_member's_sign": {"agree": 3, "disagree": 0}, "on_each_pair's_order": {"agree": 2, "disagree": 0, "too_close_to_tell": 1}, "mean_difference": 11.6, "mean_absolute_difference_as_percent_of_the_mean_size": 9.3, "mean_absolute_difference_in_changes_between_members_as_percent_of_their_mean_size": 7.4}, "PBEsol against r²SCAN+rVV10": {"on_each_member's_sign": {"agree": 3, "disagree": 0}, "on_each_pair's_order": {"agree": 2, "disagree": 0, "too_close_to_tell": 1}, "mean_difference": 4.03, "mean_absolute_difference_as_percent_of_the_mean_size": 3.2, "mean_absolute_difference_in_changes_between_members_as_percent_of_their_mean_size": 11.6}, "LDA against r²SCAN+rVV10": {"on_each_member's_sign": {"agree": 3, "disagree": 0}, "on_each_pair's_order": {"agree": 2, "disagree": 0, "too_close_to_tell": 1}, "mean_difference": 1.53, "mean_absolute_difference_as_percent_of_the_mean_size": 1.2, "mean_absolute_difference_in_changes_between_members_as_percent_of_their_mean_size": 19.8}, "HSE06 against r²SCAN+rVV10": {"on_each_member's_sign": {"agree": 3, "disagree": 0}, "on_each_pair's_order": {"agree": 2, "disagree": 0, "too_close_to_tell": 1}, "mean_difference": 31.2, "mean_absolute_difference_as_percent_of_the_mean_size": 24.9, "mean_absolute_difference_in_changes_between_members_as_percent_of_their_mean_size": 14.9}}}, {"quantity": "the barrier on the lowest free path found, in meV per formula unit", "methods_and_checks": ["DFT, from structures that the learned potential PET-MAD proposed. Each semilocal functional has its own relaxations, and any other method is a single point on those of r²SCAN+rVV10. A barrier is its top over the starting state, so it leaves out the larger climb from any lower structure on the way. On a free path the rows of atoms needn't reverse in step, so its barrier depends on the cell's size. The main method is r²SCAN+rVV10. The other methods have only the saddle that is highest in the main one. Barriers have no measured values. The nearest checks against measurements follow, for r²SCAN+rVV10. The steepest slope of a uniform reversal's energy against its polarisation, on the route where it's least, against the coercive fields along c of (111) HfO2 films with Ce, Y or Zr: 7.7 times as large on 5 values (mark 50%). This missed our marks. Films switch by nuclei and moving walls."], "members": [{"member": "F", "note": "Its rows are in step at its top.", "r²SCAN+rVV10": 41.4, "r²SCAN": 41.1, "PBEsol": 40.5, "LDA": 36.1, "HSE06": 41.0}, {"member": "Cl", "r²SCAN+rVV10": 42.6, "r²SCAN": 40.9, "PBEsol": 39.6, "LDA": 33.2, "HSE06": 40.7}, {"member": "H", "note": "Its rows are in step at its top.", "r²SCAN+rVV10": 37.9, "r²SCAN": 37.3, "PBEsol": 37.2, "LDA": 34.0, "HSE06": 37.2}], "agreement": {"margin": 2.0, "all methods": {"on_each_member's_sign": {"agree": 3, "disagree": 0}, "on_each_pair's_order": {"agree": 1, "disagree": 0, "too_close_to_tell": 2}}, "r²SCAN against r²SCAN+rVV10": {"on_each_member's_sign": {"agree": 3, "disagree": 0}, "on_each_pair's_order": {"agree": 2, "disagree": 0, "too_close_to_tell": 1}, "mean_difference": -0.867, "mean_absolute_difference_as_percent_of_the_mean_size": 2.1, "mean_absolute_difference_in_changes_between_members_as_percent_of_their_mean_size": 29.8}, "PBEsol against r²SCAN+rVV10": {"on_each_member's_sign": {"agree": 3, "disagree": 0}, "on_each_pair's_order": {"agree": 2, "disagree": 0, "too_close_to_tell": 1}, "mean_difference": -1.53, "mean_absolute_difference_as_percent_of_the_mean_size": 3.8, "mean_absolute_difference_in_changes_between_members_as_percent_of_their_mean_size": 48.9}, "LDA against r²SCAN+rVV10": {"on_each_member's_sign": {"agree": 3, "disagree": 0}, "on_each_pair's_order": {"agree": 1, "disagree": 0, "too_close_to_tell": 2}, "mean_difference": -6.2, "mean_absolute_difference_as_percent_of_the_mean_size": 15.3, "mean_absolute_difference_in_changes_between_members_as_percent_of_their_mean_size": 117.0}, "HSE06 against r²SCAN+rVV10": {"on_each_member's_sign": {"agree": 3, "disagree": 0}, "on_each_pair's_order": {"agree": 2, "disagree": 0, "too_close_to_tell": 1}, "mean_difference": -1.0, "mean_absolute_difference_as_percent_of_the_mean_size": 2.5, "mean_absolute_difference_in_changes_between_members_as_percent_of_their_mean_size": 31.9}}}, {"quantity": "the polarisation that reverses by the tetragonal structure, in μC/cm²", "methods_and_checks": ["DFT, from structures that the learned potential PET-MAD proposed. Each semilocal functional has its own relaxations, and any other method is a single point on those of r²SCAN+rVV10. The nearest checks against measurements follow, for r²SCAN+rVV10. The polarisation by the tetragonal route, against spontaneous ones inferred from Y-doped HfO2 films: 12% off on 3 values (mark 20%). This met our marks. That polarisation, against √3 times the remanent one of (111) HfO2 films with Ce, Y or Zr: 2.1 times as large on 5 values (mark 20%); the changes are 46% off; 2 of 2 go the right way. This missed our marks. A remanent value counts only the part of a film that is polar and switches."], "members": [{"member": "F", "r²SCAN+rVV10": 51.9, "r²SCAN": 50.0, "PBEsol": 52.7, "LDA": 54.5}, {"member": "Cl", "r²SCAN+rVV10": 52.4, "r²SCAN": 50.4, "PBEsol": 53.2, "LDA": 55.2}, {"member": "H", "r²SCAN+rVV10": 52.1, "r²SCAN": 50.3, "PBEsol": 52.9, "LDA": 54.7}], "agreement": {"margin": 0.3, "all methods": {"on_each_member's_sign": {"agree": 3, "disagree": 0}, "on_each_pair's_order": {"agree": 1, "disagree": 0, "too_close_to_tell": 2}}, "r²SCAN against r²SCAN+rVV10": {"on_each_member's_sign": {"agree": 3, "disagree": 0}, "on_each_pair's_order": {"agree": 1, "disagree": 0, "too_close_to_tell": 2}, "mean_difference": -1.9, "mean_absolute_difference_as_percent_of_the_mean_size": 3.6, "mean_absolute_difference_in_changes_between_members_as_percent_of_their_mean_size": 40.0}, "PBEsol against r²SCAN+rVV10": {"on_each_member's_sign": {"agree": 3, "disagree": 0}, "on_each_pair's_order": {"agree": 1, "disagree": 0, "too_close_to_tell": 2}, "mean_difference": 0.8, "mean_absolute_difference_as_percent_of_the_mean_size": 1.5, "mean_absolute_difference_in_changes_between_members_as_percent_of_their_mean_size": 0.0}, "LDA against r²SCAN+rVV10": {"on_each_member's_sign": {"agree": 3, "disagree": 0}, "on_each_pair's_order": {"agree": 1, "disagree": 0, "too_close_to_tell": 2}, "mean_difference": 2.67, "mean_absolute_difference_as_percent_of_the_mean_size": 5.1, "mean_absolute_difference_in_changes_between_members_as_percent_of_their_mean_size": 40.0}}}, {"quantity": "the polarisation that reverses across the cation planes, in μC/cm²", "methods_and_checks": ["DFT, from structures that the learned potential PET-MAD proposed. Each semilocal functional has its own relaxations, and any other method is a single point on those of r²SCAN+rVV10. The nearest checks against measurements follow, for r²SCAN+rVV10. The polarisation by the tetragonal route, against spontaneous ones inferred from Y-doped HfO2 films: 12% off on 3 values (mark 20%). This met our marks. That polarisation, against √3 times the remanent one of (111) HfO2 films with Ce, Y or Zr: 2.1 times as large on 5 values (mark 20%); the changes are 46% off; 2 of 2 go the right way. This missed our marks. A remanent value counts only the part of a film that is polar and switches."], "members": [{"member": "F", "r²SCAN+rVV10": 65.8, "r²SCAN": 67.0, "PBEsol": 65.6, "LDA": 65.6}, {"member": "Cl", "r²SCAN+rVV10": 64.3, "r²SCAN": 65.7, "PBEsol": 64.1, "LDA": 63.9}, {"member": "H", "r²SCAN+rVV10": 66.2, "r²SCAN": 67.4, "PBEsol": 65.9, "LDA": 65.9}], "agreement": {"margin": 0.3, "all methods": {"on_each_member's_sign": {"agree": 3, "disagree": 0}, "on_each_pair's_order": {"agree": 2, "disagree": 0, "too_close_to_tell": 1}}, "r²SCAN against r²SCAN+rVV10": {"on_each_member's_sign": {"agree": 3, "disagree": 0}, "on_each_pair's_order": {"agree": 3, "disagree": 0}, "mean_difference": 1.27, "mean_absolute_difference_as_percent_of_the_mean_size": 1.9, "mean_absolute_difference_in_changes_between_members_as_percent_of_their_mean_size": 10.5}, "PBEsol against r²SCAN+rVV10": {"on_each_member's_sign": {"agree": 3, "disagree": 0}, "on_each_pair's_order": {"agree": 2, "disagree": 0, "too_close_to_tell": 1}, "mean_difference": -0.233, "mean_absolute_difference_as_percent_of_the_mean_size": 0.4, "mean_absolute_difference_in_changes_between_members_as_percent_of_their_mean_size": 5.3}, "LDA against r²SCAN+rVV10": {"on_each_member's_sign": {"agree": 3, "disagree": 0}, "on_each_pair's_order": {"agree": 2, "disagree": 0, "too_close_to_tell": 1}, "mean_difference": -0.3, "mean_absolute_difference_as_percent_of_the_mean_size": 0.5, "mean_absolute_difference_in_changes_between_members_as_percent_of_their_mean_size": 10.5}}}]}